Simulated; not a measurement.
{"formula": "YCuZnGe2", "space_group": "I-4m2", "property": "optical response and colour of a metal", "method": {"name": "r²SCAN", "program": "dft", "known_error": "In our tests on 21 metals, its reflectance near 633 nm missed the measured one by 4 percentage points in the median, but by 19 to 28 in copper, TiN and AuAl₂, and in an earlier test by 38 in VN."}, "notes": ["The spectrum is that of independent particles, without local fields or spin–orbit coupling. The free electrons' damping isn't calculated, but taken as 0.1 eV. The transitions between bands are smeared by 0.1 eV, and their lifetimes, which would smooth peaks and dips, are left out.", "A reflectance is a flat surface's at normal incidence, and the colour is that of its mirror reflection in daylight. They and ε are means over polarisations. The film is free-standing and has that mean ε, and the sunlight is AM1.5G. The sphere is far smaller than the wavelength, and a value for a range is a mean over photon energy.", "r²SCAN puts the filled d bands of Cu too high, so any transitions from them begin too low, in a true metal by some tenths of an eV.", "The lowest plasmon is taken as the first energy at which ε₁ rises through zero with an ε₂ under 2, or under 5 if that zero is sharp. The strongest peak of energy loss can lie far higher. Over 8 eV ε₁ often grazes zero, so the plasmon can be many eV wide, and another zero could have counted. Its energy hasn't been tested against measurement."], "values": {"unscreened_plasma_energy_of_free_electrons_eV": 4.93, "least_unscreened_plasma_energy_over_polarisations_eV": 4.29, "polarisation_of_plasmon_and_onset": "along c", "lowest_plasmon_eV": 15.32, "interband_onset_eV": null, "reflectance_percent": {"450 nm": 52, "550 nm": 50, "633 nm": 50, "650 nm": 50}, "permittivity_at_633_nm": {"ε1": 3.0, "ε2": 18}, "interband_ε2": {"0.5 eV": 65, "0.75 eV": 24, "1 eV": 20, "1.25 eV": 20, "1.5 eV": 18, "2 eV": 18, "3 eV": 15, "5 eV": 9.8}, "colour_CIELAB": {"L*": 76, "a*": 0, "b*": -1, "C*": 1}, "sunlight_absorbed_by_an_opaque_piece_percent": 43, "daylight_through_a_10_nm_film_percent": 24, "width_of_hyperbolic_range_eV": 0.0, "absorption_of_a_small_sphere_in_water_um2_per_um3": {"400 to 700 nm": 14, "700 to 1350 nm": 6.5}, "mean_interband_ε2_from_800_to_2500_nm": 25}, "structure": {"cell": {"a": 4.059, "c": 10.62}, "sites": [["Y", "2a", 0, 0, 0], ["Cu", "2c", 0, 0.5, 0.25], ["Zn", "2d", 0, 0.5, 0.75], ["Ge", "4e", 0, 0, 0.3839]], "relaxed_in": "r²SCAN", "starting_structure": "a calculated one from the Alexandria database"}, "ground_state": {"method": "r²SCAN", "program": "dft", "energy_above_hull_meV_per_atom": 68, "magnetic_order": "none"}, "notes_on_the_results": {"notes": ["The free electrons' plasma energy is 4.93 eV (4.3 across c and 6.0 along c). The plasmon is given for light polarised along c, where the crystal conducts best. That polarisation's ε₁ first rises through zero at 1.79 eV, but with an ε₂ of 19 that is too damped to count as a plasmon. The lowest zero that is sharp, or has little loss, is the plasmon at 15.32 eV.", "For light polarised along c, the ε₂ of the transitions between bands is already over 1 at 0.3 eV, the lowest energy that is looked at, so no onset is given. A clear window, in which it stays under 1 just above the plasmon, is looked for only where the plasmon lies under 5 eV.", "At 633 nm, by axis, ε is 4.6 + 17i across c and −0.18 + 21i along c. Depending on the polarisation, it reflects 47% across c and 55% along c, a contrast of 7 points by the unrounded values.", "The absorption of a small sphere of it in water has no strong, clear peak between 0.5 and 5 eV, but rises to 54 μm² per μm³ by 5 eV. The sphere's plasmon needs ε₁ near −3.5 and a small ε₂.", "From 3.22 eV to 4.17 eV, ε₁ is negative for one polarisation and positive for another, and that is the widest of several such stretches. But to count as hyperbolic it has to be larger in size than ε₂ in both, and no such range is 0.05 eV wide. Within that stretch it comes nearest at 4.00 eV, where ε is 1.5 + 14i across c and −1.8 + 10i along c."]}, "run_times": {"this_property": ["r²SCAN single point with independent-particle optics (5 atoms, 800 k-points, 400-point k-mesh for the optics, 68 bands, k·p interpolation between the k-points): 23 s on 4 vCPUs (AMD EPYC)."]}}